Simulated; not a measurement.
{"material": "Zr2Si", "structure_type": "CuAl2 type", "space_group": "I4/mcm (140)", "method": "Plane-wave PAW DFT, on a perfect, fully ordered crystal. r²SCAN, PBEsol and RPBE each relaxed it at 0 K within its space group, and searched its primitive cell for a lower electronic or magnetic state. Each keeps its own lattice. The main method is r²SCAN, whose lattice and moments any further method takes, with no such search. Spin–orbit coupling is left out unless it's named. The linearised Boltzmann equation was solved with harmonic phonons and their couplings from density-functional perturbation theory. It leaves out thermal expansion, anharmonicity, defects, and scattering by other electrons or by spins. A mean resistivity is that of the mean conductivity. A mean free path is the Fermi surface's ρλ over the resistivity, unless it's weighted by the current.", "lab_check": "This method missed its lab check. At room temperature the main method differed from the measured phonon-limited resistivities of 10 compounds by a factor of 1.6 on average (7 too low). Studies of one compound can differ by 70%. It differed from 16 less certain values, most of which include defects' resistance, by a factor of 1.9 on average (15 too low).", "conventional_cell_by_method": {"r²SCAN": {"a_A": 6.6291, "c_A": 5.2977}, "PBEsol": {"a_A": 6.5533, "c_A": 5.2675}, "RPBE": {"a_A": 6.6689, "c_A": 5.3421}}, "primitive_cell_in_r²SCAN": {"vectors_A": [[-3.3145, 3.3145, 2.6488], [3.3145, -3.3145, 2.6488], [3.3145, 3.3145, -2.6488]], "fractional_sites": [["Zr", 0.6576, 0.1576, 0.8152], ["Zr", 0.1576, 0.3424, 0.5], ["Zr", 0.8424, 0.6576, 0.5], ["Zr", 0.3424, 0.8424, 0.1848], ["Si", 0.25, 0.25, 0.0], ["Si", 0.75, 0.75, 0.0]]}, "by_method": {"r²SCAN": {"resistivity_uohm_cm": {"295 K": {"along a": 30.9, "along c": 11.9, "mean": 20.1}, "373 K": {"along a": 40.2, "along c": 15.4, "mean": 26.1}, "673 K": {"along a": 76.2, "along c": 28.1, "mean": 48.5}}, "at_295_K": {"mean_free_path_nm": {"along a": 9.25, "along c": 9.83}, "current_weighted_mean_free_path_nm": {"along a": 9.87, "along c": 10.9}}, "on_the_0_K_Fermi_surface": {"electron_phonon_coupling": 0.218, "transport_coupling": {"along a": 0.221, "along c": 0.249}, "log_mean_phonon_meV": 21.5, "squared_plasma_energy_eV2": {"along a": 7.81, "along c": 22.1}}}, "PBEsol": {"resistivity_uohm_cm": {"295 K": {"along a": 28.6, "along c": 11.5, "mean": 19.2}, "373 K": {"along a": 37.9, "along c": 15.2, "mean": 25.3}, "673 K": {"along a": 73.4, "along c": 28.6, "mean": 48.2}}, "at_295_K": {"mean_free_path_nm": {"along a": 8.62, "along c": 10.1}, "current_weighted_mean_free_path_nm": {"along a": 9.35, "along c": 11.0}}, "on_the_0_K_Fermi_surface": {"electron_phonon_coupling": 0.195, "transport_coupling": {"along a": 0.197, "along c": 0.214}, "log_mean_phonon_meV": 21.1, "squared_plasma_energy_eV2": {"along a": 8.24, "along c": 21.1}}}, "RPBE": {"resistivity_uohm_cm": {"295 K": {"along a": 33.5, "along c": 12.4, "mean": 21.4}, "373 K": {"along a": 43.2, "along c": 15.9, "mean": 27.5}, "673 K": {"along a": 81.5, "along c": 29.1, "mean": 50.9}}, "at_295_K": {"mean_free_path_nm": {"along a": 8.17, "along c": 8.89}, "current_weighted_mean_free_path_nm": {"along a": 8.67, "along c": 9.78}}, "on_the_0_K_Fermi_surface": {"electron_phonon_coupling": 0.245, "transport_coupling": {"along a": 0.25, "along c": 0.275}, "log_mean_phonon_meV": 20.1, "squared_plasma_energy_eV2": {"along a": 7.42, "along c": 21.5}}}, "r²SCAN with spin–orbit coupling": {"resistivity_uohm_cm": {"295 K": {"along a": 30.9, "along c": 12.0, "mean": 20.2}, "373 K": {"along a": 40.3, "along c": 15.5, "mean": 26.3}, "673 K": {"along a": 76.5, "along c": 28.3, "mean": 48.8}}, "at_295_K": {"mean_free_path_nm": {"along a": 9.23, "along c": 9.8}, "current_weighted_mean_free_path_nm": {"along a": 9.85, "along c": 10.9}}, "on_the_0_K_Fermi_surface": {"electron_phonon_coupling": 0.218, "transport_coupling": {"along a": 0.22, "along c": 0.249}, "log_mean_phonon_meV": 21.5, "squared_plasma_energy_eV2": {"along a": 7.78, "along c": 22.0}}}}, "mean_resistivity_at_295_K": {"range_across_methods_as_percent_of_their_mean": 11.0, "over_copper's_in_the_same_functional": {"r²SCAN": 12.1, "PBEsol": 11.8, "RPBE": 11.5, "r²SCAN with spin–orbit coupling": 12.2}}, "convergence_in_r²SCAN_at_295_K": {"meshes": {"electrons": [16, 16, 16], "phonons": [4, 4, 4], "scattering": [16, 16, 16]}, "compared_with": "only a scattering mesh of half the divisions", "largest_change_of_the_resistivity_along_an_axis_percent": -0.2}, "run_times": ["r²SCAN relaxation of the crystal, with a search for lower electronic states, in the DFT code (6 atoms): 308 s on 32 vCPUs (AMD EPYC).", "PBEsol relaxation of the crystal, with a search for lower electronic states, in the DFT code (6 atoms): 137 s on 32 vCPUs (AMD EPYC).", "RPBE relaxation of the crystal, with a search for lower electronic states, in the DFT code (6 atoms): 146 s on 32 vCPUs (AMD EPYC).", "r²SCAN phonons and phonon-limited resistivity, in the DFT code, 2 runs (6 atoms): 1,375 to 1,414 s each on 32 vCPUs (AMD EPYC).", "PBEsol phonons and phonon-limited resistivity, in the DFT code, 2 runs (6 atoms): 592 to 1,018 s each on 32 vCPUs (AMD EPYC, Intel Xeon).", "RPBE phonons and phonon-limited resistivity, in the DFT code, 2 runs (6 atoms): 541 to 608 s each on 32 vCPUs (AMD EPYC, Intel Xeon).", "r²SCAN with spin–orbit coupling phonons and phonon-limited resistivity, in the DFT code, 2 runs (6 atoms): 10,682 to 12,222 s each on 32 vCPUs (AMD EPYC)."]}